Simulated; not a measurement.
{"formula": "SrMoO4", "space_group": "I4_1/a", "property": "relaxed structure and ground state", "method": {"name": "r²SCAN", "program": "ABINIT 10.8.3", "in_general": "The crystal is relaxed with density functional theory in ABINIT, a plane-wave PAW code, using r²SCAN, a meta-GGA functional, with spin. DFT starts from a learned potential's guess (PET-MAD or PET-OMat) where that lies near the starting structure, and from the starting structure too where the guess goes far. A few collinear magnetic orders are tried wherever a moment survives, and the relaxation keeps the starting symmetry unless such an order lowers it. All this is at 0 K, for perfectly ordered crystals, without zero-point energy, spin–orbit coupling, a Hubbard U or long-range dispersion forces. ABINIT's PAW files are the JTH set, which was made with PBE.", "caveats": ["With this program's PAW files, the formation energies of some oxides, nitrides and fluorides lay 0.04 to 0.07 eV per atom from another program's in tests."]}, "structure": {"origin_choice": 2, "cell": {"a": 5.411, "c": 11.975}, "sites": [["Sr", "4a", 0, 0.25, 0.125], ["Mo", "4b", 0, 0.25, 0.625], ["O", "16f", 0.1382, 0.0137, 0.7067]], "relaxed_in": "r²SCAN", "starting_structure": "a measured one from the Crystallography Open Database", "before_relaxation": {"space_group": "I4_1/a", "origin_choice": 2, "cell": {"a": 5.395, "c": 12.026}, "sites": [["Sr", "4a", 0, 0.25, 0.125], ["Mo", "4b", 0, 0.25, 0.625], ["O", "16f", 0.1354, 0.0127, 0.7067]]}}, "values": {"volume_Å3_per_atom": 14.61, "density_g_per_cm3": 4.69, "formation_energy_eV_per_atom": -2.764, "band_gap_eV": 4.15, "least_direct_gap_eV": 4.15, "magnetic_order": "none"}, "measured": ["Measured at an unlisted temperature: a = 5.395 Å and c = 12.026 Å (Bernuy-Lopez et al., Chemistry of Materials, 2007; COD 4001303). The relaxed volume is 0.2% larger. In the measured cell, the relaxed fractional coordinates put every atom within 0.02 Å of its measured place."], "notes_on_the_results": {"notes": ["Relaxed SrMoO₄: space group I4_1/a, 12 atoms in the primitive cell, 14.61 Å³ per atom, 4.69 g/cm³", "Neighbours: Sr has 8 O (4 at 2.58 and 4 at 2.61 Å) [SrO₈ triangular dodecahedron]. Mo has 4 O at 1.77 Å [MoO₄ tetrahedron]. O has 1 Mo at 1.77 Å and 2 Sr at 2.58 and 2.61 Å. The shortest Sr–Mo distance is 3.83 Å.", "Formation energy: −2.764 eV per atom, from fcc Sr (space group Fm-3m, ferromagnetic in r²SCAN, unlike the real metal; the moments lower it by about 8 meV per atom), bcc Mo (space group Im-3m) and O₂ molecules.", "Magnetism: no moments survive from a start with parallel spins.", "Band gap (r²SCAN): 4.15 eV, direct, at Γ."]}, "run_times": {"this_calculation": ["ABINIT, r²SCAN single point, 2 runs (12 atoms): 2.4 min (32 k-points, spin-polarised, light settings) and 3.4 min (128 k-points) on 16 vCPUs (AMD EPYC).", "The learned potential PET-OMat, finite-difference Hessian to precondition DFT's relaxation (12 atoms): 9 s on 4 vCPUs (AMD EPYC).", "ABINIT, r²SCAN relaxation (12 atoms, 32 k-points, 3 steps): 5.8 min on 16 vCPUs (AMD EPYC).", "ABINIT, r²SCAN single point with band energies (12 atoms, 75 k-points, bands at 52 k-points): 3.2 min on 16 vCPUs (AMD EPYC).", "Together these used 3.9 vCPU-hours."]}}